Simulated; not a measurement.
{"formula": "Y3GaO6", "space_group": "Cmc2_1", "property": "Seebeck coefficient against doping and temperature", "of": {"carriers": "electrons"}, "method": {"name": "Boltzmann equation at a constant relaxation time, on r²SCAN's bands with spin–orbit coupling", "program": "The DFT code and BoltzTraP2 26.3.1", "known_error": "In our only tests with gaps over 1 eV in r²SCAN, on three oxides and TiCoSb, whose gaps reach 2.2 eV, it fell short of all 14 measured coefficients, typically by a third."}, "notes": ["BoltzTraP2 interpolated the bands from 131 k-points that symmetry leaves distinct, and misses further points near the edges by about 1 meV.", "Each mass is that of one parabolic band with as many electrons and the same conductivity or Seebeck coefficient.", "The values without an axis are for grains of all orientations side by side.", "While one sign of carrier conducts, the coefficient depends on how the relaxation time changes with energy, and not on its length. The second set of values has scattering in proportion to the density of states, which in doped crystals missed measurements by more, nearly always falling short, and sometimes had the wrong sign.", "The highest power factor is sought among the dopings of 10¹⁷ to 10²¹ per cm³ that give the coefficient the carriers' own sign, and leave the Fermi level within 0.5 eV of the gap.", "Doping only moves the Fermi level in the static crystal's bands, which is crude at 10²¹ per cm³. Phonon drag and polarons are left out, and whether the crystal can be so doped or so heated isn't calculated.", "The remaining notes are on the crystal's structure and ground state.", "The gap in r²SCAN is typically 20 to 30% too narrow, by our tests."], "caution": "Some of these results are doubtful; see the notes after them.", "structure": {"cell": {"a": 8.845, "b": 11.095, "c": 5.403}, "sites": [["Y", "4a", 0, 0.1023, 0], ["Y", "8b", 0.1933, 0.3946, 0.0467], ["Ga", "4a", 0, 0.3068, 0.5786], ["O", "4a", 0, 0.2849, 0.2421], ["O", "4a", 0, 0.4601, 0.7219], ["O", "8b", 0.1575, 0.2361, 0.7565], ["O", "8b", 0.1604, 0.0167, 0.2742]], "relaxed_in": "r²SCAN", "starting_structure": "a calculated one from the Materials Project"}, "values": {"net_doping_per_cm3": [1e+18, 1e+19, 1e+20, 1e+21], "seebeck_coefficient_microvolt_per_K": {"300 K": [-401, -210, -68, null], "600 K": [-492, -296, -123, null], "900 K": [-546, -349, -165, null]}, "seebeck_coefficient_with_scattering_by_density_of_states_microvolt_per_K": {"300 K": [-349, -165, -39, null], "600 K": [-439, -245, -79, null], "900 K": [-489, -293, -112, null]}, "seebeck_coefficient_by_axis_microvolt_per_K": {"a": {"300 K": [-402, -211, -69, null], "600 K": [-494, -299, -127, null], "900 K": [-551, -354, -172, null]}, "b": {"300 K": [-401, -211, -68, null], "600 K": [-493, -298, -125, null], "900 K": [-548, -351, -168, null]}, "c": {"300 K": [-399, -209, -65, null], "600 K": [-488, -292, -118, null], "900 K": [-537, -340, -155, null]}}, "conductivity_over_relaxation_time_1e18_per_ohm_m_s": {"300 K": [0.056, 0.55, 5.1, null], "600 K": [0.053, 0.53, 4.9, null], "900 K": [0.049, 0.49, 4.6, null]}, "conductivity_over_relaxation_time_by_axis_1e18_per_ohm_m_s": {"a": {"300 K": [0.056, 0.56, 5.2, null], "600 K": [0.054, 0.53, 5.1, null], "900 K": [0.051, 0.51, 4.8, null]}, "b": {"300 K": [0.054, 0.54, 5.0, null], "600 K": [0.052, 0.51, 4.8, null], "900 K": [0.049, 0.48, 4.6, null]}, "c": {"300 K": [0.058, 0.57, 5.1, null], "600 K": [0.053, 0.53, 4.8, null], "900 K": [0.048, 0.48, 4.4, null]}}, "fermi_level_above_the_conduction_band_bottom_eV": {"300 K": [-0.06, 0.01, 0.15, null], "600 K": [-0.17, -0.04, 0.13, null], "900 K": [-0.3, -0.12, 0.1, null]}, "conductivity_mass_in_electron_masses": {"300 K": [0.5, 0.51, 0.55, null], "600 K": [0.53, 0.54, 0.57, null], "900 K": [0.57, 0.58, 0.61, null]}, "seebeck_mass_in_electron_masses": {"300 K": [0.49, 0.49, 0.5, null], "600 K": [0.49, 0.49, 0.5, null], "900 K": [0.5, 0.5, 0.51, null]}, "highest_power_factor_over_relaxation_time_1e10_W_per_m_K2_s": {"300 K": 2.8, "600 K": 7.5, "900 K": 13}, "doping_at_that_power_factor_per_cm3": {"300 K": 3e+19, "600 K": 8e+19, "900 K": 1e+20}, "seebeck_coefficient_at_that_power_factor_microvolt_per_K": {"300 K": -136, "600 K": -140, "900 K": -149}, "gap_of_these_bands_eV": 4.42}, "ground_state": {"method": "r²SCAN", "program": "dft", "energy_above_hull_meV_per_atom": 1, "magnetic_order": "none"}, "notes_on_the_results": {"notes": ["The bands have a gap of 4.43 eV, against a gap of 4.43 eV without spin–orbit coupling.", "Within 0.3 eV of their bottom, the conduction bands have minima at Γ (one valley).", "A null Seebeck coefficient at one doping is where the Fermi level would lie over 0.5 eV beyond the gap, which wasn't calculated."]}, "run_times": {"this_property": ["r²SCAN+SOC single point with band energies, 3 runs (20 atoms, 48 k-points): from 93 s (bands at 39 k-points) to 2.2 min (bands at 111 k-points) on 16 vCPUs, summing to 5.6 min.", "BoltzTraP2, band interpolation and Boltzmann transport (20 atoms, 30 bands, 131 irreducible k-points): 10 s on 4 vCPUs (AMD EPYC).", "BoltzTraP2, band interpolation and search for valleys (20 atoms, 30 bands, 131 irreducible k-points): 4 s on 4 vCPUs (AMD EPYC).", "Together these used 91 vCPU-minutes."]}}